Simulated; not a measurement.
{"series": "Loss of Cl from PtClₙ as a radical, in the gas", "what_changes": "the number of ligands, n", "about": "These values are gathered from the members' own records, and the series may have further members that aren't given here. A pair of members is compared in the methods that have both. The methods disagree on it if two put it in opposite orders, each by more than any stated margin, and it's otherwise too close to tell if one is within that margin. Signs are counted likewise. A percentage is null where the mean size is within the margin. Agreement between methods doesn't show that they're right.", "quantities": [{"quantity": "the reaction's enthalpy at 298 K, in kJ/mol", "methods_and_checks": ["Single points, in Gaussian bases, on PBE0-D3(BJ) structures, with shared vibrational and spin–orbit terms. CCSD(T) is in a triple-zeta basis, with MP2's correction to quadruple zeta. A member may never have been made. The check that follows covers only the members that are marked as within it. On 30 measured transition metals' bond enthalpies (nearly all to F, Cl or methyl, and none of them to Zr or Hf), ωB97M-V is off by a mean of 18 kJ/mol (4.8%), and passes the marks that were set beforehand."], "members": [{"member": "PtCl4", "note": "CCSD(T) is unsure for PtCl4, whose T1 diagnostic is 0.043. The DFT code warned of PtCl4 in CCSD(T) (reference not lowest), so that method's value is less sure.", "ωB97M-V": 165.3, "PBE0-D3(BJ)": 192.0, "r²SCAN-D4": 220.6, "ωB97M(2)": 176.7, "CCSD(T)": 163.6}, {"member": "PtCl3", "note": "PtCl2 has a degenerate ground state, whose spin–orbit lowering (about 8 kJ/mol to first order) is treated only roughly, and may be missed in part or wholly. Every method shares that error. The DFT code warned of PtCl2 in CCSD(T) (reference not lowest), so that method's value is less sure.", "ωB97M-V": 176.5, "PBE0-D3(BJ)": 189.5, "r²SCAN-D4": 197.8, "ωB97M(2)": 182.7, "CCSD(T)": 173.0}, {"member": "PtCl2", "note": "PtCl2 has a degenerate ground state, whose spin–orbit lowering (about 8 kJ/mol to first order) is treated only roughly, and may be missed in part or wholly. Every method shares that error. PtCl has a degenerate ground state, whose spin–orbit lowering (about 22 kJ/mol to first order) is treated only roughly, and may be missed in part or wholly. Every method shares that error. The DFT code warned of PtCl2 in CCSD(T) (reference not lowest), so that method's value is less sure. The DFT code warned of PtCl in CCSD(T) (reference not lowest), so that method's value is less sure. Its own record has more doubts.", "ωB97M-V": 326.3, "PBE0-D3(BJ)": 350.8, "r²SCAN-D4": 380.1, "ωB97M(2)": 338.7, "CCSD(T)": 331.6}, {"member": "PtCl", "note": "PtCl has a degenerate ground state, whose spin–orbit lowering (about 22 kJ/mol to first order) is treated only roughly, and may be missed in part or wholly. Every method shares that error. Pt has a degenerate ground state, whose spin–orbit lowering (about 50 kJ/mol to first order) is treated only roughly, and may be missed in part or wholly. Every method shares that error. In ωB97M-V the broken-symmetry singlet (a mixture of spins, with ⟨S²⟩ = 0.64 in ωB97M-V) of Pt is only 10 kJ/mol higher, which is too little to be sure of its spin. The DFT code warned of PtCl in CCSD(T) (reference not lowest), so that method's value is less sure. Its own record has more doubts.", "ωB97M-V": 295.8, "PBE0-D3(BJ)": 294.2, "r²SCAN-D4": 317.5, "ωB97M(2)": 293.0, "CCSD(T)": 289.4}], "agreement": {"margin": 4.0, "all methods": {"on_each_member's_sign": {"agree": 4, "disagree": 0}, "on_each_pair's_order": {"agree": 5, "disagree": 1}}, "PBE0-D3(BJ) against ωB97M-V": {"on_each_member's_sign": {"agree": 4, "disagree": 0}, "on_each_pair's_order": {"agree": 5, "disagree": 0, "too_close_to_tell": 1}, "mean_difference": 15.6, "mean_absolute_difference_as_percent_of_the_mean_size": 6.8, "mean_absolute_difference_in_changes_between_members_as_percent_of_their_mean_size": 16.0}, "r²SCAN-D4 against ωB97M-V": {"on_each_member's_sign": {"agree": 4, "disagree": 0}, "on_each_pair's_order": {"agree": 5, "disagree": 1}, "mean_difference": 38.0, "mean_absolute_difference_as_percent_of_the_mean_size": 15.8, "mean_absolute_difference_in_changes_between_members_as_percent_of_their_mean_size": 22.3}, "ωB97M(2) against ωB97M-V": {"on_each_member's_sign": {"agree": 4, "disagree": 0}, "on_each_pair's_order": {"agree": 6, "disagree": 0}, "mean_difference": 6.8, "mean_absolute_difference_as_percent_of_the_mean_size": 3.4, "mean_absolute_difference_in_changes_between_members_as_percent_of_their_mean_size": 8.4}, "CCSD(T) against ωB97M-V": {"on_each_member's_sign": {"agree": 4, "disagree": 0}, "on_each_pair's_order": {"agree": 6, "disagree": 0}, "mean_difference": -1.58, "mean_absolute_difference_as_percent_of_the_mean_size": 1.8, "mean_absolute_difference_in_changes_between_members_as_percent_of_their_mean_size": 6.1}}}, {"quantity": "the length of the bond that breaks, in Å", "methods_and_checks": ["Relaxed in PBE0-D3(BJ), in the DFT code. On 33 measured gas-phase bond lengths, PBE0-D3(BJ) is off by a mean of 0.009 Å (0.5%), and passes the marks that were set beforehand."], "members": [{"member": "PtCl4", "PBE0-D3(BJ)": 2.221}, {"member": "PtCl3", "PBE0-D3(BJ)": 2.189}, {"member": "PtCl2", "PBE0-D3(BJ)": 2.145}, {"member": "PtCl", "PBE0-D3(BJ)": 2.141}]}]}